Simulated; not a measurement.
{"formula": "PdAu2Bi6", "space_group": "P2_1/c", "property": "orbital make-up of the electronic states", "method": {"name": "r²SCAN+rVV10, with Löwdin's projections of the states", "program": "our DFT code", "known_error": "In our tests on 61 crystals, our DFT code and VASP agreed within 0.05 eV on a centre and 1 point on a share nine times in ten, but another choice of orbitals often changes a share by 10 to 60% of itself, and typically moves a centre by 0.1 eV, or by 0.3 for an early metal's d and 0.7 for a metal's p."}, "notes": ["Our DFT code projects the states on free atoms' orbitals, made orthogonal by Löwdin's method, and our own script averages over energy, so counts and shares are approximate.", "A shell's centre is the mean energy of the middle 80% of its filled states, over all its element's atoms, and its marks are the means around their 10% and 90% points. Its count includes its share of the bonds, so a formally empty shell has one too.", "Energies are from the Fermi level, and states are counted down to −12 eV, or −17 for Bi 6s and Bi 6p. A shell may have gaps between its marks, so its centre is a mean and needn't be a level. Weight in a distant band can pull a mark far out, and the centre too.", "Densities of states are of both spins, and are converged to about 5%, except beside narrow peaks and in dips. Those at the Fermi level are averaged over about 0.1 eV, so beside a steep edge they take in its tail.", "The rest of the states lies in shells that aren't named, such as most elements' outer s, or in no orbital, as between the atoms. Most metals' empty p shells aren't projected on, so their neighbours' counts and shares take in part of that weight.", "These states are calculated without spin–orbit coupling, which would split Au 5d and Bi 6p."], "structure": {"cell": {"a": 7.295, "b": 6.756, "c": 11.898, "beta": 125.43}, "sites": [["Pd", "2a", 0, 0, 0], ["Au", "4e", 0.2872, 0.1523, 0.7692], ["Bi", "4e", 0.1303, 0.542, 0.7716], ["Bi", "4e", 0.2713, 0.6639, 0.0913], ["Bi", "4e", 0.3945, 0.1787, 0.062]], "relaxed_in": "r²SCAN+rVV10", "starting_structure": "a calculated one from the Alexandria database"}, "values": {"filled_shells": {"Pd 4d": {"electrons_per_atom": 9.3, "centre_eV": -3.33, "lower_mark_eV": -4.6, "upper_mark_eV": -2.0}, "Au 5d": {"electrons_per_atom": 9.6, "centre_eV": -4.9, "lower_mark_eV": -5.6, "upper_mark_eV": -3.6}, "Bi 6s": {"electrons_per_atom": 1.9, "centre_eV": -10.96, "lower_mark_eV": -12.6, "upper_mark_eV": -5.2}, "Bi 6p": {"electrons_per_atom": 3.1, "centre_eV": -3.08, "lower_mark_eV": -6.7, "upper_mark_eV": -0.6}}, "states_at_the_fermi_level_per_eV_per_atom": 0.48, "mean_states_per_eV_per_atom_in_ranges_from_the_fermi_level": {"−1.5 to 0 eV": 0.49, "−0.3 to 0 eV": 0.48, "0 to 0.3 eV": 0.47, "0 to 1.5 eV": 0.44}, "shares_at_the_fermi_level_percent": {"Bi 6p": 76, "Bi 6s": 5, "Au 5d": 5, "Pd 4d": 5, "the rest": 9}, "states_at_the_fermi_level_per_eV_per_atom_of_its_element": {"Pd 4d": 0.2, "Au 5d": 0.11, "Bi 6s": 0.038, "Bi 6p": 0.55}}, "ground_state": {"method": "r²SCAN+rVV10", "program": "our DFT code", "energy_above_hull_meV_per_atom": 67, "magnetic_order": "none"}, "notes_on_the_results": {"notes": ["Within 1.5 eV of the Fermi level the density of states, per eV and atom and averaged over about 0.1 eV, is highest (0.59) at the lower end of that range. Within 1.5 eV of the Fermi level it is lowest (0.38) at +0.85 eV."]}, "run_times": {"this_property": ["Our DFT code, r²SCAN+rVV10 single point with density of states (18 atoms, 120 k-points, 630-point k-mesh for the density of states): 7.5 min on 16 vCPUs (Intel Xeon)."]}}